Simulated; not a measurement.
{"material": "amorphous Ta₀.₆Y₀.₄O₂.₁ on 4H-SiC", "family": "amorphous insulators on GaN and silicon carbide", "design": {"channel": "4H-SiC", "host": "Ta", "guest": "Y", "share": 0.4, "nitrogen": 0}, "what": "band alignment of amorphous Ta₀.₆Y₀.₄O₂.₁ on 4H-SiC(0001)", "method": "The line-up is the mean of 10 stacks in r²SCAN, and the insulator's edges are the median of 6 vibrating cells in dielectric-dependent PBE0. All were quenched with the learned potential PET-MAD. The channel's edges are HSE06's, with spin–orbit coupling. The code is our DFT code, but for the channel's lattice and spin–orbit shift and the permittivity, which are VASP's. The interfaces are abrupt, with no interlayer. A stack has a gap if r²SCAN gives it over 0.3 eV at its one k-point. The others are averaged in, and the barriers are unsound if they are the majority. The optical permittivity is from r²SCAN in VASP.", "check_against_measurements": {"summary": "Barriers for holes were compared with 18 photoemission values from three groups, mostly of simple oxides on GaN. A change of insulator within one group's values was 0.63 eV off, against 1.03 eV for predicting no change, but among the metal oxides alone it was hardly better than predicting no change. Barriers for electrons failed the same check (1.6 eV off, no better than no change), and oxynitrides, the interface's own dipole and the other properties are unchecked.", "properties": {"barrier for holes": {"bar": "missed, with an error in a change of 0.63 eV, where 0.5 was allowed and predicting no change gives 1.03", "least_change_taken_as_resolved": "0.65 eV"}}, "failed": {"barrier for electrons": "an error in a change of 1.63 eV, against a bar of 0.50 and 1.60 for predicting no change"}}, "known_limit": "Against 12 measured cases on GaN and SiC, ten of this method's conduction edges were within about 0.8 eV, as often high as low. MgO's was about 3 eV too low, and that of an oxide of Al and Ti 1.5 eV too high. So a change in the barrier for electrons between insulators was no better than predicting none.", "caveats": ["By our own rule, a cell is partly crystallised if its cations' strongest Bragg peak is over half a perfect crystal's. Glassy ones have 0.15 to 0.4 of it, and some lie between.", "The hybrid's gaps of these glasses can miss those of real films by about 2 eV either way. Silica's is 9.9 eV against a measured 8.9 (Afanas'ev and Stesmans, 2000), and MgO's barriers on GaN are 2.3 eV for holes and 0.1 for electrons, against a measured 1.2 and 2.8 (Supardan and colleagues, 2019)."], "percent_of_stacks_with_a_gap": 100.0, "channel_gap_ev": 3.137, "values": {"electron_barrier_ev": 0.068, "hole_barrier_ev": 2.554, "insulator_gap_ev": 5.758, "density_g_cm3": 6.643, "optical_permittivity": 3.876}, "standard_errors_of_sampling": {"electron_barrier_ev": 0.157, "hole_barrier_ev": 0.119, "insulator_gap_ev": 0.183, "density_g_cm3": 0.072, "optical_permittivity": 0.054}, "partly_crystallised_but_counted_with_the_rest": {"stacks": "0 of 10", "cells_of_the_glass": "0 of 6"}, "definitions": "The barrier for holes is the channel's valence edge less the insulator's, and that for electrons is the insulator's conduction edge less the channel's. By our own rule, the glass's valence edge passes over one filled level for every 20 anions, which in oxides usually puts it 0.2 to 0.7 eV under the highest, and with nitrogen can put it further. Its conduction edge passes over up to as many empty levels that are spread over fewer than ten atoms.", "run_times": ["r²SCAN and HSE06 on the channel's crystal in our DFT code (8 atoms): 8 s on 16 vCPUs (Intel Xeon).", "melt, quench and vibrations of the glass with PET-MAD, 6 runs (99 atoms): 1,060 to 2,200 s each on 4 vCPUs (AMD EPYC, Intel Xeon).", "r²SCAN relaxation of the glass in our DFT code, 6 runs (99 atoms): 220 to 513 s each on 16 vCPUs (AMD EPYC, Intel Xeon).", "levels of the glass in our DFT code, once with HSE06 and twice with dielectric-dependent PBE0, 6 runs (99 atoms): 176 to 459 s each on 16 vCPUs (AMD EPYC, Intel Xeon).", "melt and quench of the insulator on the channel with PET-MAD, 10 runs (273 atoms): 1,175 to 2,125 s each on 16 vCPUs (AMD EPYC, Intel Xeon).", "r²SCAN relaxation of the stack in our DFT code, 10 runs (369 atoms): 215 to 579 s each on 16 vCPUs (AMD EPYC, Intel Xeon)."]}